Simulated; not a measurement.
{"formula": "C12H19BiN2O4S", "space_group": "Pc", "property": "relaxed structure and formation energy", "method": {"name": "r²SCAN+rVV10", "program": "dft", "known_error": "On molecular and organic crystals with hydrogen in our tests, none with a Hubbard U, it put 14 formation energies 0.1 eV per atom below their measured enthalpies, and made volumes 5% too small, on average. Its competing phases and elements may have used any of our builds. Put on one zero, their energies agreed within 0.13 meV per atom in nine of ten, but about one magnetic run in fifty ended in another state."}, "notes": ["The values with spin–orbit coupling rest on a further run, with no atom moved. All the others leave it out.", "The hull is built from a list of measured and predicted phases of these elements, in the same method. Most of those were relaxed by a learned potential and then loosely by DFT, which in a few left the potential's cell as it was.", "Without spin–orbit coupling, which lowers free atoms of Tl, Pb, Bi and Po, the cohesive energy is too high.", "The formation energy leaves out zero-point energy, which matters with so much hydrogen.", "An organic compound can lie far above the hull and still keep, since its bonds change only over high barriers.", "The groups are judged by their atoms' distances, and leave out bonds to metals.", "A label such as N1 counts that element's sites, in the structure's order.", "Our list of phases has no other structure of this formula, so none was compared.", "The gap in r²SCAN+rVV10 is typically 20 to 30% too narrow, by our tests.", "With spin–orbit coupling a gap in r²SCAN+rVV10 is usually too narrow, so it needn't be nearer the real one than the gap without."], "caution": "Some of these results are doubtful; see the notes after them.", "values": {"formation_energy_eV_per_atom": -0.282, "energy_above_hull_meV_per_atom": 185, "cohesive_energy_eV_per_atom": 4.47, "band_gap_eV": 4.24, "gap_is_direct": false, "least_direct_gap_eV": 4.32, "density_g_per_cm3": 2.08, "volume_Å3_per_atom": 10.17, "magnetic_order": "none", "formation_energy_with_spin_orbit_eV_per_atom": -0.274, "band_gap_with_spin_orbit_eV": 3.92, "least_direct_gap_with_spin_orbit_eV": 3.98, "covalent_groups_of_non_metals_per_formula_unit": {"C12H19N2": 1, "SO4": 1}, "dimensions_of_bonding": 1, "is_polar": true, "nearest_neighbours_Å": {"H–C": 1.08, "C–C": 1.39, "O–S": 1.46, "N–C": 1.47, "Bi–C": 2.21}, "neighbours": {"N1 and N2": "3 C at 1.47 to 1.48 Å and 1 Bi at 2.52 to 2.56 Å", "H1, H2, H3, H4, H5, H6, H7, H8, H9, H10, H11, H12, H13, H14, H15, H16, H17, H18 and H19": "1 C at 1.08 to 1.10 Å", "Bi": "1 C at 2.21 Å, 3 O (1 at 2.34, 1 at 2.38 and 1 at 2.91 Å) and 2 N at 2.52 and 2.56 Å [2 more O at 3.37 to 3.44 Å]", "C1, C6, C7 and C12": "3 H at 1.09 to 1.10 Å and 1 N at 1.47 Å", "C2, C8 and C9": "1 H at 1.08 to 1.09 Å and 2 C at 1.39 Å (C–C–C 119 to 121°)", "C3": "2 C at 1.39 Å (122° apart) and 1 Bi at 2.21 Å", "C4 and C11": "3 C at 1.39 to 1.51 Å", "C5 and C10": "2 H at 1.09 to 1.10 Å (109° apart), 1 N at 1.48 Å and 1 C at 1.51 Å (N–C–C 109 to 110°)", "O1 and O2": "1 S at 1.51 to 1.52 Å and 1 Bi at 2.34 to 2.38 Å (S–O–Bi 110 to 111°)", "O3": "1 S at 1.46 Å and 1 Bi at 2.91 Å (S–O–Bi 87°)", "O4": "1 S at 1.46 Å", "S": "4 O (2 at 1.46, 1 at 1.51 and 1 at 1.52 Å)"}, "shortest_distances_of_other_pairs_Å": {"Bi–S": 3.19}, "lowest_mixture_of_other_formulas": [{"formula": "NH3·H2O", "space_group": "Pbca", "share_of_atoms": 0.359, "formation_energy_eV_per_atom": -0.675}, {"formula": "C", "share_of_atoms": 0.276}, {"formula": "CH4", "space_group": "I-43m", "share_of_atoms": 0.16, "formation_energy_eV_per_atom": -0.258, "structure_is_from": "the Materials Project"}, {"formula": "H2O", "space_group": "R-3", "share_of_atoms": 0.154, "formation_energy_eV_per_atom": -1.067, "structure_is_from": "the Materials Project"}, {"formula": "Bi2S3", "space_group": "Pnma", "share_of_atoms": 0.043, "formation_energy_eV_per_atom": -0.454, "structure_is_from": "the Materials Project"}, {"formula": "Bi", "share_of_atoms": 0.009}], "energy_above_that_mixture_meV_per_atom": 185}, "structure": {"cell": {"a": 8.821, "b": 8.447, "c": 11.107, "beta": 106.6}, "sites": [["N", "2a", -0.001, 0.0326, -0.0016], ["N", "2a", 0.4121, 0.3299, 0.7015], ["H", "2a", 0.0152, 0.1958, 0.1439], ["H", "2a", 0.0638, 0.1066, 0.8392], ["H", "2a", 0.0548, 0.4177, 0.279], ["H", "2a", 0.0737, 0.2542, 0.9548], ["H", "2a", 0.3073, 0.4803, 0.5499], ["H", "2a", 0.3245, 0.3116, 0.8564], ["H", "2a", 0.3405, 0.5097, 0.8068], ["H", "2a", 0.4909, 0.3968, 0.5475], ["H", "2a", 0.4836, 0.4448, 0.1543], ["H", "2a", 0.557, 0.1943, 0.8476], ["H", "2a", 0.6263, 0.3919, 0.8383], ["H", "2a", 0.6426, 0.2482, 0.726], ["H", "2a", 0.702, 0.3362, 0.4891], ["H", "2a", 0.7772, 0.4464, 0.1465], ["H", "2a", 0.7757, 0.0767, 0.4145], ["H", "2a", 0.8178, 0.1484, 0.0541], ["H", "2a", 0.8866, 0.1957, 0.8548], ["H", "2a", 0.9354, 0.1386, 0.3576], ["H", "2a", 0.9309, 0.0095, 0.1637], ["Bi", "2a", 0.2734, 0.0894, 0.587], ["C", "2a", 0.0054, 0.1539, 0.9056], ["C", "2a", 0.0219, 0.4875, 0.7105], ["C", "2a", 0.0925, 0.2601, 0.6086], ["C", "2a", 0.1365, 0.3813, 0.6962], ["C", "2a", 0.3068, 0.3889, 0.7744], ["C", "2a", 0.4254, 0.4482, 0.6075], ["C", "2a", 0.5689, 0.2887, 0.7839], ["C", "2a", 0.8233, 0.3499, 0.5468], ["C", "2a", 0.8664, 0.471, 0.6354], ["C", "2a", 0.902, 0.1065, 0.442], ["C", "2a", 0.9377, 0.2426, 0.5339], ["C", "2a", 0.9372, 0.1012, 0.0964], ["O", "2a", 0.2216, 0.2116, 0.3863], ["O", "2a", 0.3017, 0.0241, 0.7972], ["O", "2a", 0.2996, 0.2279, 0.1938], ["O", "2a", 0.4972, 0.175, 0.3956], ["S", "2a", 0.3353, 0.1522, 0.3172]], "relaxed_in": "r²SCAN+rVV10", "before_relaxation": {"source": "a measured one from the Crystallography Open Database", "space_group": "Pc", "cell": {"a": 9.089, "b": 8.563, "c": 11.564, "beta": 111.52}, "sites": [["N", "2a", 0, 0.0323, 0], ["N", "2a", 0.4079, 0.3344, 0.7066], ["H", "2a", 0.0222, 0.2127, 0.1243], ["H", "2a", 0.0439, 0.0974, 0.8478], ["H", "2a", 0.0508, 0.4338, 0.2586], ["H", "2a", 0.0746, 0.2318, 0.946], ["H", "2a", 0.3181, 0.4905, 0.5698], ["H", "2a", 0.3249, 0.3262, 0.8453], ["H", "2a", 0.3373, 0.497, 0.8003], ["H", "2a", 0.4558, 0.3913, 0.5562], ["H", "2a", 0.4939, 0.474, 0.1546], ["H", "2a", 0.5577, 0.214, 0.8483], ["H", "2a", 0.6145, 0.385, 0.8399], ["H", "2a", 0.6279, 0.2572, 0.7472], ["H", "2a", 0.715, 0.3307, 0.4891], ["H", "2a", 0.7838, 0.474, 0.1248], ["H", "2a", 0.7858, 0.0759, 0.4235], ["H", "2a", 0.8466, 0.188, 0.0341], ["H", "2a", 0.901, 0.1875, 0.8616], ["H", "2a", 0.9093, 0.1364, 0.3682], ["H", "2a", 0.9236, 0.0727, 0.1453], ["Bi", "2a", 0.2684, 0.0939, 0.6039], ["C", "2a", 0.0054, 0.147, 0.9055], ["C", "2a", 0.0234, 0.485, 0.7009], ["C", "2a", 0.0898, 0.2641, 0.6065], ["C", "2a", 0.1339, 0.3854, 0.6882], ["C", "2a", 0.3084, 0.3907, 0.7726], ["C", "2a", 0.4204, 0.445, 0.6138], ["C", "2a", 0.5654, 0.294, 0.7927], ["C", "2a", 0.8204, 0.342, 0.5399], ["C", "2a", 0.8614, 0.459, 0.6207], ["C", "2a", 0.8956, 0.1054, 0.4442], ["C", "2a", 0.9327, 0.2344, 0.529], ["C", "2a", 0.9424, 0.136, 0.0838], ["O", "2a", 0.2418, 0.1873, 0.4064], ["O", "2a", 0.2897, 0.0349, 0.8058], ["O", "2a", 0.382, 0.2133, 0.264], ["O", "2a", 0.5039, 0.0924, 0.4665], ["S", "2a", 0.3586, 0.1177, 0.3597]]}}, "measured": ["The calculation began from the structure of COD 7030406 (Breunig et al., Dalton transactions, 2010, doi:10.1039/c0dt00927j)."], "notes_on_the_results": {"notes": ["DFT reaches this structure both by itself and after a learned potential has taken the relaxation's first steps. No distortion of lower symmetry was looked for, except any that an order of spins or orbitals brings, so the crystal may be unstable against one.", "The crystal's relaxation moved far from the starting structure.", "Its volume ends 5% smaller than in the measured structure from which it began. The calculation leaves out thermal and zero-point expansion.", "Through its 2 N and 3 O, Bi shares an edge with 1 S, and a corner with 1 S. Through its 4 O, S shares an edge with 1 Bi, and a corner with 1 Bi. That count leaves out C.", "The strongest bonds, judged by their lengths, form chains, and the shortest contact between those is H–H at 2.20 Å. Between atoms other than H it is C–O at 3.20 Å.", "The formation energy is relative to N₂ molecules, H₂ molecules, rhombohedral Bi, graphite, O₂ molecules and orthorhombic S₈.", "No moments survive from a start with parallel spins.", "The band gap is indirect, from the zone-boundary point k = (0.5, 0.5, 0) to Γ. The least direct gap lies at the zone-boundary point k = (0.5, 0.5, 0). Here k is in the reciprocal axes of the conventional cell."]}, "run_times": {"relaxation_and_ground_state": ["The learned potential PET-MAD, first guess at the structure, which DFT may not use (78 atoms): 60 s on 4 vCPUs (AMD EPYC).", "r²SCAN+rVV10 single point, 3 runs (78 atoms): from 13 s (12 k-points) to 37 s (18 k-points, spin-polarised) on 16 vCPUs (AMD EPYC), summing to 79 s.", "r²SCAN+rVV10 relaxation, 4 runs (78 atoms): from 18 s (12 k-points, 3 steps) to 95 s (18 k-points, 13 steps) on 16 vCPUs (AMD EPYC), summing to 3.8 min.", "r²SCAN+rVV10 single point with band energies, 3 runs (78 atoms, 18 k-points): from 17 s (bands at 8 k-points) to 2.1 min (bands at 60 k-points) on 16 vCPUs (AMD EPYC), summing to 3.0 min.", "r²SCAN+rVV10+SOC single point with band energies, 2 runs (78 atoms, 12 k-points): 47 s (bands at 13 k-points) and 70 s (with a search for the band edges over many further k-points) on 16 vCPUs (AMD EPYC).", "Together these used 2.8 vCPU-hours."]}}